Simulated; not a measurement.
{"property": "binding of a point defect to a dislocation", "host": "InP", "host_structure": "zinc-blende", "dislocation": "30° Shockley partial", "burgers_vector": "1/6⟨112⟩, 2.41 Å long", "line": "⟨110⟩", "glide_plane": "{111}", "core": "P core", "form": "glide set, with its core atoms paired along the line", "defect": "Mn in place of In", "series": ["Substitutes for In, and its vacancy, at the 30° Shockley partial (P core) in InP, by defect", "Mn in place of In at the dislocations of InP, by dislocation"], "definition": "The defect's energy in the perfect crystal less that at its best place found at the core, each over the same cell without it, so that a positive value means attraction. The defect is defined by the atoms added and removed, and may take any shape. The main value has the Fermi level at the middle of each method's own gap, and on each side the charge that HSE06 makes stable there, among those found. The cores' own bands keep their filling.", "cell": "A periodic cell of 576 atoms, 16.7 Å long along the line, has two straight dislocations of opposite sign, joined by a ribbon of intrinsic stacking fault. Each lies 20 Å from the nearest other, and the cell was strained to cancel its mean stress, except along the line. The two cores are chemically unlike, and can carry opposite charges, which shifts each one's electrostatic potential. One dislocation takes the defect.", "method": "Plane-wave PAW DFT in our DFT code, at 0 K, with no vibrations or spin–orbit coupling. Every run has a cutoff of 330 eV (the middle of its fade, and below the program's default for many elements) and Gaussian smearing of 0.01 eV. r²SCAN relaxed the structures, at its own lattice. The values in HSE06 and a dielectric-dependent r²SCAN hybrid (10.3% exact exchange, which is 1/ε∞ in r²SCAN) are single points on those. Each supercell's energy follows our DFT code's search for lower electronic states, magnetic ones included. The reference is a perfect supercell of 576 atoms with the same length along the line. Forces are under 0.02 eV/Å, at the k-point (¼, ¼, ¼). Charged cells have Kumagai and Oba's correction, with r²SCAN's static permittivity (a mean of 12.7), and the two cells are aligned by the potential at the atoms farthest from the cores. A charge counts only where our own test finds its carriers bound to the defect, and not spread through the cell or along a core. A carrier that only a hybrid's own relaxation would trap is missed.", "search": "At the core the learned potential PET-OMat made 67 relaxations, from unlike sites and from random leaps. At each charge of the main search another learned potential relaxed 47 starts. DFT relaxed 11 structures: the lowest of those and some sites picked for their strain or bonding, and at other charges its own lowest. The perfect crystal was searched likewise, with 5 in DFT.", "known_errors": "This kind of calculation missed its small check against measurements. In Si, r²SCAN binds neutral O 44% and neutral B 90% more strongly than measured, and neutral Au 53% more weakly, though measurements average over sites. A weaker check of sites, mostly against images of nitride alloys, passed with 9 of 10: in eight cases in GaN, AlN and diamond (four from one experiment) r²SCAN puts the solute on the observed side of the core, as its size alone would, and in GaN it picks the dislocation that gathers more Al, but not the one that gathers more Mg. Binding energies in other hosts, and the charge levels, are unchecked. In 15 repeats, a cell with 1.8 times the atoms changed r²SCAN's binding by 0.025 eV (3%) on average, and by up to 0.08 eV (20%) for a charged dopant in GaAs. In 5, a longer line changed it by 0.016 eV (1%) on average. In 29 random cases, two searches from different seeds, one twice as wide and neither with exchanges of atoms, gave main values within 0.05 eV in 25. For a vacancy and an interstitial in SiC they differed by 0.6 and 0.7 eV (19 and 66%). In 6 cases the energy at some charge differed by over 0.1 eV, so the other charges and the levels are less sure. On 67 bindings in 14 semiconductors, r²SCAN in VASP differed by 0.024 eV (2%) on average, and at most by 0.18 eV (43%), for Cu in InP. That leaves out five in which VASP ended in another spin state, and those in which it gave no value. In 58 tests of r²SCAN, PBEsol and RPBE on small cells, these settings gave forces within 0.5% of those at 600 eV with the default cores.", "doubts": ["A charged defect's binding here includes the electrostatic potential of a charged line, which depends on the distance to the other core, and in a real crystal on its screening."], "charge": {"at_the_core": -1, "in_the_perfect_crystal": -1}, "binding_energy_eV": {"r²SCAN": 0.31, "HSE06": 0.38, "dielectric-dependent r²SCAN hybrid": 0.36}, "agreement": "All find attraction. They span 0.07 eV, or 20% of their mean size.", "by_charge": {"+2": {"r²SCAN at the core": "not calculated", "r²SCAN in the perfect crystal": "leaves holes in a band"}, "+1": {"r²SCAN at the core": "not calculated", "r²SCAN in the perfect crystal": "4 P at 2.42 Å, 3.0 μB"}, "0": {"r²SCAN at the core": "leaves holes in a band", "r²SCAN in the perfect crystal": "4 P at 2.43 Å, 4.0 μB"}, "−1": {"r²SCAN at the core": "4 P at 2.46–2.57 Å, 5.0 μB", "r²SCAN in the perfect crystal": "4 P at 2.46 Å, 5.0 μB", "binding_eV": {"r²SCAN": 0.31, "HSE06": 0.38}}, "−2": {"r²SCAN at the core": "not calculated", "r²SCAN in the perfect crystal": "leaves electrons in a band"}}, "charge_levels": {"about": "Transitions between the charges that count, in eV above the perfect crystal's valence edge, so with no shallow, hydrogen-like ones. HSE06 has only the charges that r²SCAN makes stable in or near its gap, at the core or in the crystal. The core's are given only within the window in which the clean core stays neutral, as judged by the clean array's bands and by opening a bond to trap two carriers.", "r²SCAN": {"crystal's_gap": 1.03, "in_the_perfect_crystal": {"0/−1": 0.17}, "window": [0.49, 0.99], "at_the_core": "none found", "binding_eV_with_the_Fermi_level_at_the_window's_ends": [0.31, 0.31]}, "HSE06": {"crystal's_gap": 1.36, "in_the_perfect_crystal": {"0/−1": 0.11}, "window": [0.55, 1.29], "at_the_core": "none found", "binding_eV_with_the_Fermi_level_at_the_window's_ends": [0.38, 0.38]}}, "structures_in_r²SCAN": {"about": "Of the main states. Atoms are given in Å from the guest, with z along the line, and at the core y normal to {111}. The crystal's nearest neighbours are 2.56 Å apart. A Löwdin charge depends on its basis, and suits only a comparison of the two places.", "clean_core": {"period_ang": 8.35, "in_8.35_ang_of_line": {"rings_of_3_4_5_or_7_atoms": {"5": 3}, "atoms_without_their_four_usual_neighbours": {"P bonded to 3 In and 1 P": 2}}, "shortest_and_longest_bonds_ang": {"In–P": [2.51, 2.68], "P–P": [2.24, 2.24]}, "least_and_greatest_bond_angle_deg": [89, 127]}, "at_the_core": {"ang_from_the_core's_middle": 1.9, "side": "level with its middle", "clean_site's_Voronoi_volume_percent_over_the_crystal's": 9.8, "clean_site's_neighbours": {"P": 4}, "electron's_potential_energy_at_the_clean_site_over_the_far_atoms'_eV": -0.35, "nearest_atoms": "4 P at 2.46–2.57 Å", "ang_off_its_site": 0.05, "host_atoms_that_moved_over_0.3_bonds": 0, "Lowdin_charge_e": 1.1, "moment_added_to_the_cell_muB": 5.0, "guest's_Hirshfeld_moment_muB": 4.43, "charge_correction_eV": 0.05, "atoms": ["Mn 0.00 0.00 0.00", "P 1.38 -0.86 1.84", "P -0.23 2.39 -0.66", "P 1.13 -0.76 -2.11", "P -2.05 -0.96 1.22", "In -1.47 3.32 1.34", "In 0.21 0.01 3.90", "In 2.15 3.37 -0.53", "In -2.12 -3.42 0.39", "In 1.41 -3.30 -2.07", "In 3.72 0.02 1.83", "P -2.08 -1.02 3.46", "In 3.56 0.03 -2.32", "In 1.49 -3.38 2.10", "P -0.17 2.53 3.51", "In 0.22 0.01 -4.37", "In -4.33 0.03 0.70", "In -1.43 3.33 -2.77", "P 3.48 2.57 1.57"]}, "in_the_perfect_crystal": {"nearest_atoms": "4 P at 2.46 Å", "ang_off_its_site": 0.0, "host_atoms_that_moved_over_0.3_bonds": 0, "Lowdin_charge_e": 1.09, "moment_added_to_the_cell_muB": 5.0, "guest's_Hirshfeld_moment_muB": 4.35, "charge_correction_eV": 0.05, "atoms": ["Mn 0.00 0.00 0.00", "P 1.16 -0.82 -2.01", "P 1.16 -0.82 2.01", "P -2.32 -0.82 0.00", "P 0.00 2.46 0.00", "In -2.41 -3.35 0.00", "In -3.59 -0.02 -2.05", "In -1.18 3.39 -2.05", "In 1.20 -3.35 -2.09", "In 2.36 3.39 0.00", "In 3.56 -0.02 -2.09", "In 1.20 -3.35 2.09", "In -3.59 -0.02 2.05", "In -1.18 3.39 2.05", "In 3.56 -0.02 2.09", "In 0.02 -0.02 -4.13", "In 0.02 -0.02 4.13"]}}, "run_times": ["r²SCAN relaxation of the host alone in the dipole's cell, with a search for lower electronic states, in our DFT code (576 atoms): 53 s on one H100.", "a search of a defect's sites and shapes, with the learned potential PET-OMat, 2 runs (576 atoms): 125 to 166 s each on 16 vCPUs (AMD EPYC, Intel Xeon).", "r²SCAN relaxation of the defect in the dipole's cell, with a search for lower electronic states, in our DFT code, 11 runs (576 atoms): 91 to 192 s each on one H100.", "relaxations with a learned potential, and not DFT, 9 runs (576 atoms): 2 to 6 s each on one shared H100.", "HSE06 single point of the defect in the dipole's cell, with a search for lower electronic states, in our DFT code (576 atoms): 288 s on one H100.", "HSE06 single point of the host alone in the dipole's cell, with a search for lower electronic states, in our DFT code (576 atoms): 116 s on one H100.", "r²SCAN relaxation of carriers that the clean core traps, in the dipole's cell, with a search for lower electronic states, in our DFT code, 2 runs (576 atoms): 64 to 370 s each on one H200.", "HSE06 single point of carriers that the clean core traps, in the dipole's cell, with a search for lower electronic states, in our DFT code (576 atoms): 123 s on one H100.", "dielectric-dependent r²SCAN hybrid single point of the defect in the dipole's cell, with a search for lower electronic states, in our DFT code (576 atoms): 250 s on one H100.", "dielectric-dependent r²SCAN hybrid single point of the host alone in the dipole's cell, with a search for lower electronic states, in our DFT code (576 atoms): 146 s on one H200.", "r²SCAN relaxation of the host alone in the perfect supercell, with a search for lower electronic states, in our DFT code (576 atoms): 46 s on one H100.", "r²SCAN relaxation of the defect in the perfect supercell, with a search for lower electronic states, in our DFT code, 5 runs (576 atoms): 91 to 128 s each on one H100.", "HSE06 single point of the defect in the perfect supercell, with a search for lower electronic states, in our DFT code, 3 runs (576 atoms): 279 to 407 s each on one H100.", "HSE06 single point of the host alone in the perfect supercell, with a search for lower electronic states, in our DFT code (576 atoms): 111 s on one H200.", "dielectric-dependent r²SCAN hybrid single point of the defect in the perfect supercell, with a search for lower electronic states, in our DFT code (576 atoms): 277 s on one H100.", "dielectric-dependent r²SCAN hybrid single point of the host alone in the perfect supercell, with a search for lower electronic states, in our DFT code (576 atoms): 148 s on one H200."]}